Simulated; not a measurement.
{"formula": "BaAl4O7", "space_group": "Pmn2_1", "property": "point defect", "of": {"defect": "Ti on Al's site", "site": ["Al", "4b", 0.1188, 0.6794, 0.4802]}, "method": {"name": "HSE06 supercell at one k-point, with the atoms held where r²SCAN left them after a search in PBEsol, and corrected for its size", "program": "VASP 6.6.1, with our DFT code for the band gap and the permittivities, and pydefect 0.10.1 for the correction", "known_error": "Twelve levels of V to Ni in five semiconductors, none an oxide or halide, lay 0.2 eV too near the valence band on average and up to 0.75."}, "notes": ["Charges from +1 to −1 were calculated, in a supercell of 96 atoms whose images lie 10.3 Å apart. There, at one mean-value k-point, away from Γ, VASP relaxed twelve defect structures with PBEsol, and then, with r²SCAN, the best at each charge that the defect held. A relaxation stops, often at its first step in the second functional, once it is predicted to gain under 4 meV more in the first or 8 meV in the second, and that gain is counted. One that runs out of steps may have up to 50 meV left. The size correction (after Kumagai and Oba) uses a static permittivity of 9.0 to 12.8 by axis. Of two sites it is on the one that is lowest at a charge of +1, by 0.27 eV in PBEsol. Its other charges were started only there, and on another site its levels may differ.", "Where Ti has a partly filled d or f shell, its levels are less sure, since its structures and spins come from semilocal functionals, and a hybrid too can misplace such a shell.", "Only the nearest neighbours are listed, so longer bonds may be left out.", "The remaining notes are on the crystal's structure and ground state.", "The gap in r²SCAN is typically 20 to 30% too narrow, by our tests."], "caution": "Some of these results are doubtful; see the notes after them.", "structure": {"cell": {"a": 12.823, "b": 5.151, "c": 4.902}, "sites": [["Ba", "2a", 0, 0.1774, 0], ["Al", "4b", 0.1188, 0.6794, 0.4802], ["Al", "4b", 0.2495, 0.1781, 0.4708], ["O", "2a", 0, 0.7966, 0.3668], ["O", "4b", 0.1324, 0.735, 0.8288], ["O", "4b", 0.1365, 0.3515, 0.4076], ["O", "4b", 0.2232, 0.8641, 0.3259]], "relaxed_in": "r²SCAN", "starting_structure": "a calculated one from the Alexandria database"}, "values": {"host_band_gap_eV": 6.06, "stable_charges": [1, 0], "transition_levels": [{"charges": "+1/0", "above_valence_band_eV": 4.6, "below_conduction_band_eV": 1.45}]}, "ground_state": {"method": "r²SCAN", "program": "our DFT code", "energy_above_hull_meV_per_atom": 38, "magnetic_order": "none"}, "notes_on_the_results": {"notes": ["VASP then ran HSE06 on three of the defect's structures and on the perfect cell, with the atoms held. Those are the states that were stable in r²SCAN or might become so, with any other spin that lay lowest in PBEsol but that neither of the two could hold, and the hybrid hasn't tested any other charge. The valence-band top is the perfect cell's highest level, moved by r²SCAN's step from its k-point to the true top, and the gap of 6.1 eV is HSE06's by our DFT code.", "As the Fermi level rises through the gap, the defect's charge goes from +1 to 0. (+1/0) lies 4.60 eV above the valence-band top and 1.45 eV below the conduction-band bottom. No negative state was found to be stable in the gap (though the crossing (0/−1) lies only 0.07 eV inside the conduction band).", "Counting from the valence-band top, the study from r²SCAN's energies, in the same gap, has (+1/0) at 4.93 eV; (0/−1) at 5.90 eV.", "At a charge of +1, it has 4 O at 1.79 to 1.90 Å, where Al had 4 O at 1.73 to 1.81 Å. At a charge of 0, with one unpaired electron and 94% of the atoms' spin on one Ti, it has 4 O at 1.86 to 2.04 Å, where Al had 4 O at 1.73 to 1.81 Å.", "HSE06 often makes so wide a gap too narrow, by a few tenths of an eV or, in the widest, by over 2 eV, so levels may lie further from one edge or both than is given, and one just inside the true gap may be missed.", "The remaining notes are on the crystal's structure and ground state.", "Another structure of this formula, one built by analogy with a form of SrAl₄O₇, in space group C2/c, lies 21 meV per atom below the crystal."]}, "run_times": {"this_property": ["Our DFT code, r²SCAN single point (24 atoms, 32 k-points): 23 s on 4 vCPUs (AMD EPYC).", "Our DFT code, HSE06 single point (24 atoms, 18 k-points): 61 s on 16 vCPUs (AMD EPYC).", "Our DFT code, r²SCAN single point with band energies (24 atoms, 64 k-points, bands at 4 k-points): 34 s on 4 vCPUs (AMD EPYC).", "Our DFT code, r²SCAN DFPT Γ-point phonons, permittivity and Born charges with their ground state (24 atoms, 32 k-points, further k-points of its own for the field's response): 64 s on 16 vCPUs (AMD EPYC).", "pydefect, finite-size charge corrections, 13 runs: 2 to 3 s each on 4 vCPUs, summing to 34 s.", "Its runs, timed or not, include those on the perfect crystal, and the semilocal search for the defect's structures."]}}